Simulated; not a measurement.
{"formula": "Ba2MgReO6", "space_group": "Fm-3m", "property": "magnetic ground state among collinear orders", "method": {"name": "r²SCAN", "program": "dft", "known_error": "On oxides and halides that come out as metals without a U in our tests, it told rightly whether a magnet has a net moment or is an antiferromagnet in 25 of 44, and gave moments to 32 of 38 that have no magnetic order. Its competing phases and elements may have used one too. Put on one zero, their energies agreed within 0.13 meV per atom in nine of ten, but about one magnetic run in fifty ended in another state."}, "notes": ["The moments are spins alone, and a site's is that within a sphere whose radius is about 0.4 of its atom's shortest bond. That holds only a third to three quarters of a 4d or 5d ion's spin.", "The values with spin–orbit coupling rest on a further run, with no atom moved and the spins started along c. All the others leave it out.", "The polarisation is averaged over about 0.1 eV.", "Without a U, r²SCAN can turn an insulating oxide or halide with moments into a metal.", "The magnetic orders were compared without spin–orbit coupling, which is strong on Re, and can change which is lowest.", "r²SCAN can give a metal moments that are too large, or that the real one lacks, and can choose the wrong order."], "caution": "Some of these results are doubtful; see the notes after them.", "structure": {"cell": {"a": 8.084}, "sites": [["Ba", "8c", 0.25, 0.25, 0.25], ["Mg", "4a", 0, 0, 0], ["Re", "4b", 0.5, 0.5, 0.5], ["O", "24e", 0.2616, 0, 0]], "relaxed_in": "r²SCAN", "starting_structure": "a measured one from the Crystallography Open Database"}, "values": {"magnetic_order": "ferromagnetic", "kind_of_order_is_decided_in_this_method": true, "net_moment_μB_per_formula_unit": 1.0, "magnetisation_T": 0.088, "site_moments_μB": {"Re": 0.47}, "spin_polarisation_at_fermi_level_percent": 100, "whole_band_gap_of_the_insulating_spin_eV": 2.74, "with_spin_orbit": {"sizes_of_spin_moments_μB": {"Re": 0.45}, "net_spin_moment_μB_per_formula_unit": 0.97}, "without_it_on_the_same_k_points": {"sizes_of_spin_moments_μB": {"Re": 0.47}, "net_spin_moment_μB_per_formula_unit": 1.0}, "list_of_orders": [{"order": "parallel spins", "energy_meV_per_magnetic_atom": 0}, {"order": "spins opposed in 1/4 of the Re–Re pairs at 5.72 Å", "energy_meV_per_magnetic_atom": 0.7}, {"order": "spins opposed in half of the Re–Re pairs at 5.72 Å", "energy_meV_per_magnetic_atom": 10.2}, {"order": "spins opposed in 2/3 of the Re–Re pairs at 5.72 Å (0.3 μB on Re)", "energy_meV_per_magnetic_atom": 44}]}, "measured": ["Measured: saturation moment per atom 0.0307 μB (2 K, magnetometry at 7 T along the easy [110] axis)."], "ground_state": {"method": "r²SCAN", "program": "dft", "energy_above_hull_meV_per_atom": 0}, "notes_on_the_results": {"notes": ["By their coarse meshes of k-points, the list's energies can be several meV off.", "This is the lowest state found from nine collinear starts. The list's distances and energies, per Re, are from rougher runs with fewer k-points, on the structure relaxed from parallel spins. With the two compared states relaxed and with the full k-points, the best other state of short period lies 16.4 meV per Re higher. An order that turns over less often, as with two layers up and two down, lies closer to parallel spins, at +8.3 meV per Re with the full k-points, but isn't counted as the best other state. The list leaves out the state without moments, which lies at +88.", "The Re ions lie on a symmetry axis and, by a rough count from the net moment, may have their d level partly filled. Uniform strains that split it led to no clearly lower state, but no run started from a Jahn–Teller distortion that alternates from ion to ion. So r²SCAN could have missed a gap that needs such a distortion, or an order of the orbitals or charges.", "It is a half-metal, with its gap in the minority spin."]}}